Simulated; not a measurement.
{"material": "amorphous SiO₂/largely crystalline HfO₂ with an oxide layer of 50% Dy and 50% Lu", "family": "dipole layers between amorphous silica and largely crystalline hafnia", "design": {"dopant": "Lu", "codopant": "Dy", "share": 50}, "added_cations_1e14_per_cm2": {"Dy": 3.63, "Lu": 3.63}, "method": "Learned potentials made this structure. NEP89 quenched the two films, and PET-MAD relaxed them, and then, with every mass set to 25 u, melted the middle of the stack at 5000 K, held it at 3200 K for 4.5 ps, cooled it to 1400 K in 9 ps and then to 100 K, and relaxed it. r²SCAN in our DFT code at 500 eV (PAW, Γ point, dipole correction) then relaxed it for up to 12 steps, towards 0.12 eV/Å. Atoms tagged 0 stayed where the potentials put them, and those tagged 2 moved as one body. The undoped stacks' and crystalline oxides' values were calculated beforehand in our DFT code, with the same PAW files. A threshold shift is the vacuum step of a blank, which is the same stack with a layer of HfO₂, less this stack's. The learned potential is poor for open 4f shells, so it melted Y in place of Dy, and only the DFT relaxation tells the two apart. There Dy is trivalent, with its 4f electrons held in the core, so their levels are left out of the gap.", "check_against_measurements": "This method missed its check: for six elements, differences between mean shifts were 0.32 V off, where 0.25 was allowed and predicting no change gives 0.44. That supports a large change's direction, and not its size. The other quantities are unchecked. Measured with Dy alone, in other stacks: about −0.25 V from a 1 nm cap, of which an unknown share reached the interface (Van Elshocht et al., Journal of Vacuum Science and Technology B 27, 209, 2009). No measured shift was compared for Lu.", "limits": "There is no silicon channel, gate metal or fixed charge, and the layer was put at the interface by hand. The potentials have no explicit long-range electrostatics. PET-MAD's energies favour large dipoles more than r²SCAN's do, so it probably exaggerates differences between layers. The slab's free faces can set its gap. The melt's height is fixed by an assumed volume for each oxide, which the added thickness mostly repeats.", "note": "This is one small glass. Its step scatters from glass to glass by 0.6 to 1.2 V, depending on the layer, so only the mean of many is a prediction. A state's shares are as our DFT code divides it among the atoms, and another division would give other shares.", "caution": "Some of these results are doubtful; see the notes after them.", "zero_of_the_shifts": "The blank only adds HfO₂ to HfO₂, which should shift nothing, yet its vacuum step lies 0.26 ± 0.05 V from that of the stack with no layer, for an unknown cause. So the zero of these shifts is unsure by about that much, and those from the blank were mostly more negative than the measured ones.", "threshold_shift_of_all_cells_V": {"mean": -0.386, "standard_error": 0.072, "cells": 128, "mean_from_the_stack_with_no_layer": -0.121}, "r2SCAN": {"vacuum_step_hafnia_less_silica_eV": -0.562, "slab_gap_eV": 1.63, "highest_filled_state_shares": {"O": 0.95, "Si": 0.0, "Hf": 0.05, "Dy": 0.0, "Lu": 0.0}, "lowest_empty_state_shares": {"O": 0.43, "Si": 0.56, "Hf": 0.0, "Dy": 0.01, "Lu": 0.0}, "threshold_shift_V": -0.528, "largest_force_left_eV_per_angstrom": 0.114, "dopants": {"Dy": {"effective_coordination_number": 4.82, "oxygen_bond_angstrom": 2.248, "share_of_its_oxygens_on_Si": 0.47, "share_of_its_oxygens_on_Hf": 0.41}, "Lu": {"effective_coordination_number": 4.87, "oxygen_bond_angstrom": 2.191, "share_of_its_oxygens_on_Si": 0.11, "share_of_its_oxygens_on_Hf": 0.78}}, "Si_O_Si_bridges": 43, "oxygens_on_one_Si": 9, "O_O_bonds": 0}, "structure_from_the_learned_potentials": {"cell_angstrom": [10.5, 10.5, 30.0], "elements": "O O O Si O O Si Si O O O O O O Si O O Si Si O O O Si O O Si Si Si Si O O O Si Si O O O O O O O O O Si O Si O O O O O O Si Si Si O Si O Si O Si O O Si O Si Si O O O O O O O Hf Hf O O O Hf O O O Hf O Hf Hf O O O O Hf O Hf O O Hf O Hf O Hf O O Hf O Hf O O O O O O Hf O O O O Hf Hf Hf O O O O O Hf O Hf O O O Hf Hf Hf O O Hf O Hf O O O O O Dy O Lu O O Lu Lu O O O Dy O O Lu O Dy Dy O O O", "tags": "01010100010011000111100111110000001010000111001100110011100000001111001121211112211112222111111121111222212212222111221122211112121121122122112111111111111111111111", "positions_angstrom": [[1.491, 1.993, 9.117], [2.381, 3.886, 10.784], [9.067, 2.102, 5.611], [4.118, 6.519, 13.425], [9.126, 8.83, 7.768], [4.323, 10.231, 11.704], [10.117, 4.784, 8.492], [3.852, 3.66, 6.78], [1.049, 8.034, 7.835], [5.766, 8.793, 9.976], [8.272, 7.332, 5.768], [5.706, 0.946, 8.338], [6.913, 3.169, 14.749], [0.154, 10.243, 9.031], [5.2, 6.271, 7.394], [8.322, 10.027, 5.573], [3.523, 3.583, 8.34], [0.838, 0.797, 9.994], [2.327, 4.69, 12.197], [8.951, 6.11, 11.822], [5.657, 1.912, 12.225], [2.605, 4.09, 5.867], [10.39, 8.672, 8.771], [1.897, 10.467, 10.867], [8.314, 8.62, 11.936], [4.224, 1.363, 11.793], [8.82, 1.843, 11.597], [9.798, 4.765, 11.598], [1.323, 4.971, 6.242], [8.034, 4.657, 5.964], [4.728, 7.453, 6.388], [4.507, 6.543, 8.842], [7.152, 0.854, 9.089], [3.943, 8.838, 6.684], [3.264, 8.114, 10.69], [4.949, 4.838, 6.69], [10.093, 4.579, 10.037], [9.481, 3.463, 7.788], [6.614, 1.457, 5.892], [8.233, 0.871, 7.87], [0.058, 4.29, 5.502], [7.635, 1.516, 10.397], [2.368, 9.188, 13.042], [4.394, 8.098, 9.467], [1.112, 4.947, 7.87], [1.286, 8.006, 6.223], [8.328, 0.871, 12.722], [3.858, 1.876, 10.3], [4.82, 10.1, 6.258], [6.773, 6.34, 7.655], [10.252, 1.476, 10.974], [10.176, 7.879, 10.167], [9.26, 3.594, 6.171], [5.319, 1.043, 6.747], [2.802, 2.879, 9.597], [9.384, 5.606, 15.741], [1.488, 8.028, 13.775], [9.29, 6.03, 7.853], [9.034, 8.709, 6.144], [0.013, 8.662, 5.494], [8.076, 6.075, 6.771], [2.578, 8.879, 5.834], [1.52, 6.485, 5.745], [8.101, 0.973, 6.247], [3.21, 1.669, 13.004], [2.904, 9.424, 11.555], [9.531, 7.654, 11.687], [8.941, 3.426, 12.028], [3.565, 8.89, 8.263], [4.25, 2.17, 6.351], [4.873, 5.449, 14.443], [2.541, 6.769, 13.889], [6.889, 5.406, 23.799], [8.044, 1.827, 19.114], [4.177, 5.643, 23.899], [1.439, 8.383, 19.765], [1.141, 8.502, 15.256], [2.074, 3.999, 20.418], [8.577, 6.694, 18.557], [4.293, 1.74, 23.939], [8.201, 0.291, 23.941], [7.782, 4.199, 20.584], [1.466, 4.804, 16.934], [7.176, 0.078, 18.373], [0.227, 7.782, 12.792], [6.958, 7.333, 23.113], [1.394, 3.599, 22.33], [5.255, 7.356, 24.332], [10.474, 3.523, 23.918], [6.142, 10.428, 20.24], [6.469, 10.139, 14.418], [10.308, 0.868, 17.02], [5.644, 7.18, 20.003], [10.339, 6.056, 17.343], [8.319, 1.338, 21.618], [10.311, 4.723, 18.865], [9.551, 9.113, 23.734], [6.075, 8.89, 17.892], [1.453, 3.46, 18.499], [5.343, 3.648, 20.396], [6.722, 3.29, 19.035], [8.017, 8.091, 24.506], [8.304, 6.216, 21.968], [9.167, 5.143, 23.493], [5.684, 1.99, 22.506], [3.904, 1.736, 17.136], [2.707, 2.15, 22.857], [4.887, 5.43, 22.084], [4.68, 5.777, 18.125], [2.322, 5.056, 23.336], [2.971, 0.032, 24.098], [8.476, 9.047, 22.024], [6.379, 3.912, 22.351], [3.718, 7.517, 16.16], [3.425, 9.646, 21.703], [8.308, 0.447, 16.674], [10.25, 6.803, 23.979], [4.166, 8.97, 23.568], [6.481, 6.792, 18.142], [4.791, 8.953, 20.204], [4.624, 3.69, 24.413], [5.485, 0.051, 24.059], [8.012, 3.33, 23.397], [5.774, 1.658, 17.88], [0.062, 7.241, 20.642], [9.209, 5.763, 20.267], [3.455, 3.369, 18.263], [9.378, 1.835, 23.276], [5.056, 7.834, 13.355], [0.199, 0.385, 23.886], [0.083, 1.968, 18.748], [2.413, 8.862, 16.838], [6.821, 0.15, 22.433], [9.639, 0.858, 20.163], [0.912, 10.235, 20.493], [2.87, 7.383, 23.794], [1.68, 0.254, 22.365], [1.263, 7.383, 17.972], [1.286, 6.86, 22.587], [5.791, 8.804, 22.165], [0.334, 1.88, 21.741], [10.488, 5.054, 21.895], [0.828, 8.829, 22.702], [3.243, 9.04, 18.866], [4.962, 3.31, 13.747], [8.926, 9.912, 19.08], [5.446, 8.723, 15.631], [0.838, 9.882, 17.602], [3.74, 10.34, 16.316], [7.879, 1.252, 14.727], [3.958, 5.305, 20.102], [3.936, 2.893, 15.589], [1.757, 1.922, 16.86], [0.728, 5.033, 12.298], [6.431, 9.437, 12.325], [10.231, 1.538, 15.103], [7.037, 4.673, 17.623], [7.414, 5.09, 15.572], [2.548, 3.995, 13.634], [3.551, 5.321, 16.381], [1.794, 2.218, 14.602], [2.639, 7.098, 20.842], [3.724, 5.61, 12.08], [6.605, 6.982, 16.136]]}, "structure_after_r2SCAN": {"cell_angstrom": [10.5, 10.5, 30.0], "elements": "O O O Si O O Si Si O O O O O O Si O O Si Si O O O Si O O Si Si Si Si O O O Si Si O O O O O O O O O Si O Si O O O O O O Si Si Si O Si O Si O Si O O Si O Si Si O O O O O O O Hf Hf O O O Hf O O O Hf O Hf Hf O O O O Hf O Hf O O Hf O Hf O Hf O O Hf O Hf O O O O O O Hf O O O O Hf Hf Hf O O O O O Hf O Hf O O O Hf Hf Hf O O Hf O Hf O O O O O Dy O Lu O O Lu Lu O O O Dy O O Lu O Dy Dy O O O", "tags": "01010100010011000111100111110000001010000111001100110011100000001111001121211112211112222111111121111222212212222111221122211112121121122122112111111111111111111111", "positions_angstrom": [[1.491, 1.993, 9.117], [2.344, 3.898, 10.78], [9.067, 2.102, 5.611], [3.975, 6.543, 13.508], [9.126, 8.83, 7.768], [4.304, 10.241, 11.724], [10.117, 4.784, 8.492], [3.852, 3.66, 6.78], [1.049, 8.034, 7.835], [5.748, 8.807, 9.978], [8.272, 7.332, 5.768], [5.706, 0.946, 8.338], [6.74, 3.228, 14.803], [0.151, 10.246, 9.014], [5.2, 6.271, 7.394], [8.322, 10.027, 5.573], [3.523, 3.583, 8.34], [0.825, 0.799, 9.988], [2.239, 4.674, 12.211], [8.875, 6.121, 11.768], [5.626, 1.952, 12.282], [2.605, 4.09, 5.867], [10.39, 8.672, 8.771], [1.911, 10.477, 10.828], [8.236, 8.638, 11.868], [4.215, 1.378, 11.823], [8.802, 1.831, 11.614], [9.743, 4.784, 11.582], [1.323, 4.971, 6.242], [8.034, 4.657, 5.964], [4.728, 7.453, 6.388], [4.507, 6.543, 8.842], [7.152, 0.854, 9.089], [3.943, 8.838, 6.684], [3.252, 8.115, 10.681], [4.949, 4.838, 6.69], [10.06, 4.573, 10.029], [9.481, 3.463, 7.788], [6.614, 1.457, 5.892], [8.233, 0.871, 7.87], [0.058, 4.29, 5.502], [7.646, 1.53, 10.383], [2.285, 9.19, 12.997], [4.39, 8.1, 9.472], [1.112, 4.947, 7.87], [1.286, 8.006, 6.223], [8.287, 0.874, 12.739], [3.858, 1.898, 10.323], [4.82, 10.1, 6.258], [6.773, 6.34, 7.655], [10.236, 1.446, 10.99], [10.156, 7.882, 10.161], [9.26, 3.594, 6.171], [5.319, 1.043, 6.747], [2.796, 2.884, 9.61], [9.12, 5.702, 15.865], [1.371, 8.089, 13.778], [9.29, 6.03, 7.853], [9.034, 8.709, 6.144], [0.013, 8.662, 5.494], [8.076, 6.075, 6.771], [2.578, 8.879, 5.834], [1.52, 6.485, 5.745], [8.101, 0.973, 6.247], [3.179, 1.669, 13.018], [2.891, 9.428, 11.542], [9.457, 7.669, 11.662], [8.925, 3.424, 12.011], [3.565, 8.89, 8.263], [4.25, 2.17, 6.351], [4.682, 5.474, 14.55], [2.397, 6.813, 13.94], [6.588, 5.587, 23.884], [7.782, 2.009, 19.205], [3.876, 5.824, 23.984], [1.145, 8.564, 19.839], [1.004, 8.658, 15.22], [1.807, 4.17, 20.494], [8.297, 6.832, 18.636], [3.992, 1.921, 24.024], [7.9, 0.472, 24.026], [7.483, 4.376, 20.67], [1.236, 5.012, 17.063], [6.933, 0.243, 18.448], [0.114, 7.805, 12.8], [6.657, 7.514, 23.198], [1.094, 3.78, 22.415], [4.954, 7.537, 24.417], [10.174, 3.704, 24.004], [5.837, 10.588, 20.286], [6.358, 10.169, 14.454], [10.106, 1.049, 17.059], [5.391, 7.377, 20.064], [10.069, 6.201, 17.457], [8.022, 1.51, 21.704], [10.045, 4.874, 18.974], [9.25, 9.294, 23.82], [5.89, 9.049, 17.875], [1.189, 3.634, 18.585], [5.043, 3.806, 20.494], [6.42, 3.435, 19.136], [7.716, 8.272, 24.591], [8.003, 6.397, 22.053], [8.866, 5.324, 23.578], [5.383, 2.17, 22.591], [3.645, 1.851, 17.242], [2.406, 2.33, 22.942], [4.586, 5.611, 22.17], [4.426, 5.931, 18.225], [2.022, 5.236, 23.421], [2.67, 0.213, 24.184], [8.175, 9.228, 22.109], [6.078, 4.092, 22.436], [3.479, 7.608, 16.245], [3.127, 9.836, 21.786], [8.086, 0.688, 16.76], [9.949, 6.984, 24.064], [3.865, 9.151, 23.654], [6.223, 6.956, 18.218], [4.489, 9.122, 20.313], [4.323, 3.871, 24.499], [5.184, 0.232, 24.144], [7.711, 3.511, 23.482], [5.492, 1.81, 18.0], [-0.216, 7.414, 20.724], [8.923, 5.93, 20.368], [3.201, 3.542, 18.291], [9.077, 2.016, 23.361], [4.929, 7.844, 13.4], [-0.102, 0.566, 23.971], [-0.155, 2.122, 18.804], [2.176, 8.964, 16.895], [6.52, 0.331, 22.518], [9.351, 1.055, 20.243], [0.642, 10.424, 20.562], [2.569, 7.564, 23.88], [1.379, 0.434, 22.45], [0.954, 7.574, 18.044], [0.986, 7.041, 22.672], [5.49, 8.985, 22.251], [0.033, 2.068, 21.822], [10.19, 5.226, 21.974], [0.528, 9.01, 22.787], [2.975, 9.2, 18.933], [4.808, 3.345, 13.802], [8.643, 10.075, 19.201], [5.225, 8.84, 15.709], [0.593, 10.038, 17.608], [3.478, 10.472, 16.353], [7.751, 1.328, 14.739], [3.674, 5.478, 20.192], [3.768, 2.914, 15.64], [1.523, 2.094, 16.899], [0.668, 5.104, 12.256], [6.36, 9.412, 12.41], [10.084, 1.587, 15.095], [6.75, 4.794, 17.712], [7.15, 5.176, 15.67], [2.369, 3.948, 13.642], [3.345, 5.384, 16.495], [1.696, 2.144, 14.629], [2.364, 7.284, 20.923], [3.625, 5.603, 12.168], [6.332, 7.075, 16.202]]}, "notes_on_the_results": {"known_limit": "Where our DFT code holds a lanthanide's 4f shell in the core, it uses pslibrary's PAW files with an added f projector. That projector was set by agreement with VASP, so a repeat in VASP isn't wholly independent. "}, "run_times": ["melt and quench of 2 cells with the learned potential PET-MAD, 64 runs (164 atoms): 3,044 to 5,144 s each on 4 vCPUs (AMD EPYC).", "r²SCAN relaxation in our DFT code, 128 runs (164 atoms): 127 to 1,263 s each on 16 vCPUs (AMD EPYC, Intel Xeon).", "HSE06 single point in our DFT code, 4 runs (164 atoms): 567 to 900 s each on 16 vCPUs (AMD EPYC)."]}